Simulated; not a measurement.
{"formula": "HfSb", "space_group": "P2_13", "property": "pair of antisites", "of": {"defect": "Hf and Sb on each other's sites", "charge": 0}, "method": {"name": "r²SCAN supercell, relaxed in a fixed cell", "program": "dft", "known_error": "It wasn't checked against measurement; in our tests larger cells changed it by up to 0.52 eV, and may change it by more where the two atoms aren't neighbours or leave their sites."}, "notes": ["Two nearby atoms of unlike elements, from among Hf and Sb, were exchanged in a supercell of 48 atoms that repeats every 9.7 Å, and all atoms were relaxed in the fixed cell.", "The values leave out spin–orbit coupling.", "The remaining notes are on the crystal's structure and ground state.", "A real form can lie above another if it is made at high pressure or temperature. DFT can also misrank two forms, as r²SCAN puts rutile above anatase, and hcp Co above bcc."], "structure": {"cell": {"a": 5.611}, "sites": [["Hf", "4a", 0.1061, 0.1061, 0.1061], ["Sb", "4a", 0.4068, 0.4068, 0.4068]], "relaxed_in": "r²SCAN", "starting_structure": "a calculated one from the Materials Project"}, "values": {"energy_to_exchange_two_nearby_atoms_eV": 4.18}, "ground_state": {"method": "r²SCAN", "program": "dft", "energy_above_hull_meV_per_atom": 12, "magnetic_order": "none"}, "notes_on_the_results": {"notes": ["The cheapest pair is Hf–Sb (2.95 Å), whose exchange takes 4.18 eV.", "The mean distance to the atoms that were nearest to each site goes from 3.01 to 3.17 Å with Sb on Hf's site (6 Sb and 1 Hf, which end at 2.86 to 3.51 Å) and from 3.01 to 3.08 Å with Hf on Sb's site (1 Sb and 6 Hf, which end at 2.88 to 3.35 Å). Those atoms are each site's nearest before the swap, and needn't be so afterwards.", "The final run's finer k-points raised the swap's energy by 0.13 eV, which is included. A learned potential (PET-OMat) gave DFT its first guesses, and found no other low minimum by pushing the atoms around this pair, leaving aside any in which it goes back. Also relaxed: Hf–Sb (2.92 Å), 0.07 eV higher; Hf–Sb (3.09 Å), 0.40 eV higher. Part of that comparison is only on the relaxation's coarser k-points.", "The remaining notes are on the crystal's structure and ground state.", "The crystal lies 12 meV per atom above another structure of this formula, one from the Materials Project in space group Cmcm."]}, "run_times": {"this_property": ["The learned potential PET-OMat, relaxations of a supercell with an antisite pair (48 atoms, 3 defect positions): 25 s on 16 vCPUs (AMD EPYC).", "r²SCAN relaxation in a fixed cell, 4 runs (48 atoms, 18 k-points): from 2.0 min (4 steps) to 6.8 min (8 steps) on 16 vCPUs (Intel Xeon), summing to 16 min.", "r²SCAN single point, 2 runs (8 atoms): 11 s (108 k-points) and 2.2 min (864 k-points) on 4 vCPUs (Intel Xeon).", "r²SCAN single point, 2 runs (48 atoms, 144 k-points): 3.6 to 8.7 min each on 16 vCPUs.", "Together these used 7.7 vCPU-hours.", "Its runs, timed or not, include those on the perfect crystal."]}}